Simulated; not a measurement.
{"film": "amorphous In–Ga–Zn oxide (In:Ga:Zn = 1:1:2)", "defect": "an oxygen vacancy", "method": "Plane-wave PAW DFT in VASP 6.6.1, with the potentials In_d, Ga_d_GW, Zn, O and H, at 450 eV, in a periodic amorphous cell of about 72 metal atoms, made self-consistent at the one k-point (¼, ¼, ¼). Each run begins with a rough one in PBEsol, which in a charged cell gives a BRMIX warning, as it starts from neutral atoms. Every run is a single point at a structure that r²SCAN relaxed in our DFT code, in a cell that a learned potential had quenched. A defect's structure is a minimum from a search about one site. It needn't be the lowest there, nor its charge the stable one. The cell has one defect for about 100 O, and a uniform background cancels any charge. Its O are matched to the perfect film's by the least movement, which also names any vacant site, and a distance from the defect is from the nearest of that site and its H. r²SCAN and LAK are meta-GGAs, and HSE06 is a screened hybrid. A shift is a core electron's binding energy, as XPS sees it, less its element's mean in the perfect cell. An initial-state shift has no hole, and is that of the depth of r²SCAN's 1s level, for the metals too. A shift with the hole comes from the cost in total energy of taking an electron from one atom's O 1s, In 3d, Ga 2p or Zn 2p shell and out of the cell, while the valence electrons relax, without spin, and the atoms and the other core electrons are held. That cost less the 1s level's depth is set against its mean over eight O, or two atoms of that metal, drawn at random from the perfect cell, and the difference is added to the initial-state shift. A defect's cell is aligned with the perfect one on the levels of the half of the atoms that lie furthest from the defect. The atoms described are any hydroxyl's O, the nearest metal to any H on metal and, where electrons are trapped, the nearby metal or pair of metals whose spheres gain most s electrons in r²SCAN. Beside an H, those must also match the metals that hold the electrons in our DFT code. If that leaves no O or no metal, the most changed one is added, which is that within 4 Å whose 1s level the defect moves most, up or down. In, Ga and Zn count as bonded to O within 2.65, 2.35 and 2.5 Å, and to H within 2.45, 2.2 and 2.25, and H to O within 1.3.", "film's_making": "The film is modelled by 8 cubic, periodic and stoichiometric cells of 162 atoms, with no surface and no hydrogen of their own. A learned potential cooled each from a melt, at 30 K/ps from 1,900 to 700 K, at no pressure. Most compositions were cooled more slowly, but those like this one then tend to crystallise. r²SCAN relaxed the cells to zero pressure, though a cube keeps a shear stress of about 1 GPa, and aged them: it put a vacancy (neutral, and +2) or a proton at each O, or a hydride beside each metal atom, relaxed, undid that and relaxed again, and kept any form that was over 0.04 eV lower with no O–O or metal–metal bond. A wider search can still find lower ones. A sputtered or ALD film isn't made so, and its structure may differ.", "known_errors": "An initial-state shift can have the wrong sign beside a defect: in our first 450 or so defects, r²SCAN's hole added 0.4 to 1.0 eV at a hydroxyl, and took 0.3 to 1.0 eV from a metal with trapped electrons, 0.2 ± 0.1 from a hydride's metal and 0.1 ± 0.2 from an O beside a vacancy. Beside a charged defect that was alone, with no free carriers, the shifts would be roughly 0.2 eV higher for each positive charge and lower for each negative one, which can be 100% of them, and that isn't added. The few drawn atoms leave the zero of the shifts with a hole unsure by about 0.04 eV, or 8% of a shift of 0.5 eV. In five defects' cells, a cutoff of 600 eV or four k-points moved r²SCAN's shifts by at most 0.01 eV, or 2% of their mean size. Between gases, such shifts were within about 5% of those of PySCF with all electrons, though each metal had only two or three gases. No larger cell was tried, and no second code has repeated a film.", "lab_check": "Against hydroxyls' measured O 1s shifts in eight crystalline hydroxides and oxyhydroxides, r²SCAN's were 14% (0.16 eV) off on average, mostly too small, which passes our bar of 25%. LAK's and HSE06's were 12% off. In amorphous InGaZnO₄, ZnGa₂O₄ and ZnAl₂O₄, seven separations of O 1s from a metal's line, less the same in that metal's own oxide, were 92% (0.23 eV) off in r²SCAN, which misses that bar, though the sources themselves scatter by 0.1 to 0.3 eV. The shifts of metal–metal bonds in GaSe and InSe had the right sign and were 33% too small, but are too few for a test. No shift at a vacancy or a hydride was checked.", "series": "XPS shifts: oxygen vacancies in amorphous In–Ga–Zn oxide (In:Ga:Zn = 1:1:2)", "cell": {"name": "cell 6, site 116", "atoms_with_no_defect": "In18 Ga18 Zn36 O90", "side_Å": 12.8, "film's_density_g/cm³": 5.67}, "charge": "+2", "metals_about_the_vacant_site_in_the_perfect_film": "InZn3", "atoms_within_4_Å_of_the_defect_or_described_below,_by_their_numbers_in_this_cell,_xyz_in_Å": "the vacant site: 0.00 0.00 0.00; In 6: -1.36 -1.58 -0.38; O 118: -1.82 0.36 -1.20; Zn 65: 0.81 1.77 -1.27; O 154: 0.37 -2.30 0.75; O 82: -0.15 2.46 0.42; Zn 62: -1.11 1.40 1.79; O 115: 2.44 0.12 1.25; Zn 38: 2.13 -1.63 0.66; O 86: -0.09 0.22 2.83; O 153: -0.36 -2.22 -2.09; O 127: 0.65 0.63 -2.99; Ga 24: 1.72 0.71 2.85; Zn 67: -2.98 1.69 -0.33; O 142: -3.00 -1.51 0.97; In 15: -1.41 1.11 -3.18; Zn 47: 0.90 -1.20 -3.35; O 91: -2.99 1.49 1.60; O 135: 2.75 2.14 -1.29; Zn 55: 3.65 1.06 0.13; O 133: -0.43 2.99 -2.31", "atoms": [{"line": "O 1s of atom 154", "is": "the most changed O within 4 Å", "neighbours_(and_how_many_O_each_metal_has)": "Zn at 1.88 Å (3 O), In at 2.12 Å (5 O), In at 2.19 Å (5 O)", "from_the_defect_Å": 2.44, "in_the_perfect_film": "Zn at 1.83 Å (4 O), Zn at 1.90 Å (4 O), In at 2.04 Å (5 O)", "moved_from_there_Å": 1.16, "initial-state_shift_in_r²SCAN_eV": -0.04, "of_which_the_change_from_the_perfect_film_eV": 0.6, "shift_with_the_hole_eV": {"r²SCAN": -0.2, "LAK": -0.16, "HSE06": -0.18}}, {"line": "Zn 2p of atom 38", "is": "the most changed metal within 4 Å", "neighbours": "O at 1.88, 1.88 and 1.97 Å; nearest metal Zn at 2.84 Å", "from_the_defect_Å": 2.76, "in_the_perfect_film": "O at 1.83, 1.92, 1.93 and 2.30 Å; nearest metal Ga at 2.73 Å", "moved_from_there_Å": 1.16, "initial-state_shift_in_r²SCAN_eV": 0.77, "of_which_the_change_from_the_perfect_film_eV": 0.99, "shift_with_the_hole_eV": {"r²SCAN": 0.66, "LAK": 0.66, "HSE06": 0.74}}], "other_atoms_within_4_Å": {"columns": "the atom (and its neighbours), its distance from the defect in Å, its initial-state shift in r²SCAN, and the change in that from the perfect film, in eV", "rows": ["In 6 (5 O) 2.12 0.39 0.39", "O 118 (In2Zn, was In2Zn2) 2.21 -0.07 0.11", "Zn 65 (4 O, was 5 O) 2.32 0.57 0.50", "O 82 (Zn4) 2.50 0.52 0.53", "Zn 62 (3 O, was 4 O) 2.53 0.68 0.58", "O 115 (GaZn2) 2.75 0.13 0.48", "O 86 (InGaZn, was InGaZn2) 2.84 0.10 -0.03", "O 153 (In2Zn2) 3.07 -0.23 -0.07", "O 127 (InZn3) 3.12 0.24 0.18", "Ga 24 (4 O) 3.40 -0.19 0.01", "Zn 67 (4 O) 3.44 0.01 -0.23", "O 142 (In2Ga) 3.49 -0.03 0.05", "In 15 (6 O) 3.65 0.27 0.24", "Zn 47 (4 O) 3.67 -0.16 0.04", "O 91 (InZn3) 3.71 0.14 0.12", "O 135 (In2Zn2) 3.71 0.47 -0.04", "Zn 55 (4 O) 3.80 0.00 0.06", "O 133 (InGaZn2) 3.81 0.18 0.01"]}, "initial-state_shifts_in_r²SCAN_of_the_cell's_89_O": {"mean_change_from_the_perfect_film_of_the_11_within_4_Å_eV": 0.18, "greatest_eV": {"here": 1.28, "at_the_same_sites_in_the_perfect_film": 1.36}, "number_over_+0.8_eV": {"here": 3, "at_the_same_sites_in_the_perfect_film": 3}}, "rough_addition_to_the_shifts_beside_the_defect_if_it_were_alone,_with_no_background_or_free_carriers,_as_a_point_charge_in_the_film's_calculated_static_permittivity_eV": 0.46, "mean_seconds_for_one_hole_on_16_vCPUs,_with_the_last_two_starting_from_r²SCAN's_orbitals": {"the start in PBEsol": 234, "r²SCAN": 409, "LAK": 489, "HSE06": 2448}, "run_times": ["r²SCAN ground state, with core levels and field gradients, in VASP, 2 runs (161 to 162 atoms): 515 to 575 s each on 16 vCPUs (AMD EPYC, Intel Xeon).", "single points with a core hole in r²SCAN, then LAK, then HSE06, in VASP, 2 runs (161 atoms): 2,817 to 4,346 s each on 16 vCPUs (AMD EPYC, Intel Xeon).", "LAK ground state, with core levels and field gradients, in VASP (161 atoms): 933 s on 16 vCPUs (AMD EPYC).", "HSE06 ground state, with core levels and field gradients, in VASP (161 atoms): 2,876 s on 16 vCPUs (Intel Xeon)."]}